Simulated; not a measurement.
{"formula": "Ti3SnO", "space_group": "Pm-3m", "property": "plasma frequency and Fermi velocity", "method": {"name": "r²SCAN", "program": "The DFT code and BoltzTraP2 26.3.1", "known_error": "In our tests on 28 metals, its plasma frequencies missed the measured ones by 13% in the median and were mostly too high, most of all in the magnets Fe and FeSn, at 1.7 and 2.6 times the measured."}, "notes": ["BoltzTraP2 interpolated the bands from 110 irreducible k-points. The sums over the Fermi surface are at 300 K, without spin–orbit coupling. The plasma frequency is Drude's, unscreened. All electrons are taken to have one mean free path λ, which isn't calculated. Correlations that make electrons heavier are left out.", "These are the figures of the magnetic order that is given, and can change much with that order.", "The remaining notes are on the crystal's structure and ground state.", "r²SCAN can give a metal moments that are too large, or that the real one lacks, and can choose the wrong order."], "caution": "The crystal's structure or ground state is in some doubt; see the notes after the results.", "values": {"plasma_frequency_eV": 4.01, "rms_fermi_velocity_1e5_m_per_s": 3.54, "resistivity_times_mean_free_path_1e-16_ohm_m2": 11.0, "spin_polarisation_of_current_percent": 5}, "structure": {"cell": {"a": 4.207}, "sites": [["Ti", "3c", 0, 0.5, 0.5], ["Sn", "1a", 0, 0, 0], ["O", "1b", 0.5, 0.5, 0.5]], "relaxed_in": "r²SCAN", "starting_structure": "a calculated one from the Open Quantum Materials Database"}, "ground_state": {"method": "r²SCAN", "program": "dft", "energy_above_hull_meV_per_atom": 92, "magnetic_order": "ferromagnetic"}, "notes_on_the_results": {"notes": ["The mean plasma frequency is 2.91 eV for the majority spin and 2.76 eV for the minority spin, which add in squares. In these sums the two spins have 0.34 and 0.40 states per eV and atom, with root-mean-square velocities of 3.78 and 3.31 × 10⁵ m/s. With one relaxation time, the current's spin polarisation is 5%, in favour of the majority spin.", "The remaining notes are on the crystal's structure and ground state.", "Another structure of this formula, one from OQMD in space group Cmcm, lies 33 meV per atom below the crystal."]}, "run_times": {"this_property": ["r²SCAN single point with band energies, 2 runs (5 atoms, 12×12×12 k-mesh, spin-polarised): 19 s (bands at 110 k-points) and 20 s (bands at 56 k-points) on 4 vCPUs (AMD EPYC).", "r²SCAN single point with band energies (5 atoms, 12×12×12 k-mesh, bands at 320 k-points, spin-polarised): 11 s on 16 vCPUs (AMD EPYC).", "BoltzTraP2, band interpolation and Boltzmann transport, 2 runs (5 atoms, 9 bands): 6 s (56 irreducible k-points) and 7 s (110 irreducible k-points) on 4 vCPUs (AMD EPYC).", "Together these used 6.4 vCPU-minutes."]}}